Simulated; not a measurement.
{"formula": "TlSrScBr6", "space_group": "P-31c", "property": "spin–orbit splittings at the band edges", "method": {"name": "r²SCAN with spin–orbit coupling", "program": "dft", "known_error": "In our tests on 11 semiconductors with no atom heavier than tellurium, r²SCAN's split-off energies were typically 5% under the measured ones (in Carrier and Wei, arXiv:cond-mat/0403409), while its gaps are usually too narrow, and its spin splittings have had only one test against measurement (Sakano et al., arXiv:1205.3005)."}, "notes": ["The bands, and so the gap, were made self-consistent with spin–orbit coupling, with no atom moved.", "The crystal has an inversion, which with time reversal keeps every level twofold, so no band's spins are split.", "The remaining notes are on the crystal's structure and ground state.", "The gap of a halide in r²SCAN+rVV10 is typically 25 to 35% too narrow, by our tests."], "values": {"r²SCAN_gap_without_the_coupling_eV": 2.95, "r²SCAN_gap_with_the_coupling_eV": 2.9, "valence_top_at": "Γ", "conduction_bottom_at": "M", "valence_spin_splitting_meV": 0, "valence_spin_splitting_coefficient_α_eV_Å": 0, "conduction_spin_splitting_meV": 0, "conduction_spin_splitting_coefficient_α_eV_Å": 0}, "structure": {"cell": {"a": 7.471, "c": 13.187}, "sites": [["Tl", "2b", 0, 0, 0], ["Sr", "2c", "1/3", "2/3", 0.25], ["Sc", "2d", "2/3", "1/3", 0.25], ["Br", "12i", 0.0378, 0.3873, 0.6314]], "relaxed_in": "r²SCAN+rVV10", "starting_structure": "a calculated one from the Alexandria database"}, "ground_state": {"method": "r²SCAN+rVV10", "program": "dft", "energy_above_hull_meV_per_atom": 50, "magnetic_order": "none"}, "notes_on_the_results": {"notes": ["Without the coupling, neither edge is a threefold level that lies clear of the other bands, so no split-off energy is given."]}, "run_times": {"this_property": ["r²SCAN single point, 2 runs (18 atoms): 11 s (18 k-points) and 25 s (75 k-points) on 4 vCPUs (Intel Xeon).", "r²SCAN single point with band energies (18 atoms, 18 k-points, bands at 25 k-points): 10 s on 16 vCPUs (Intel Xeon).", "r²SCAN single point with band energies (18 atoms, 18 k-points, bands at 9 k-points): 27 s on 4 vCPUs (Intel Xeon).", "r²SCAN+SOC single point with band energies (18 atoms, 18 k-points, with a search for the band edges over many further k-points): 14 s on 16 vCPUs (AMD EPYC).", "Together these used 11 vCPU-minutes."]}}